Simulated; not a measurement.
{"formula": "BaN2", "space_group": "C2/c", "property": "pair of antisites", "of": {"defect": "Ba and N on each other's sites", "charge": 0}, "method": {"name": "r²SCAN supercell, relaxed in a fixed cell", "program": "dft", "known_error": "It wasn't checked against measurement; in our tests larger cells changed it by up to 0.52 eV, and may change it by more where the two atoms aren't neighbours or leave their sites."}, "notes": ["Two nearby atoms of unlike elements, from among Ba and N, were exchanged in an antiferromagnetic supercell of 60 atoms that repeats every 9.8 Å, and all atoms were relaxed in the fixed cell.", "The remaining notes are on the crystal's structure and ground state.", "r²SCAN makes azides too stable beside N₂. So an azide can seem stable though the real one would release energy by giving off N₂."], "caution": "The crystal's structure or ground state is in some doubt; see the notes after the results.", "values": {"energy_to_exchange_two_nearby_atoms_eV": 6.88}, "structure": {"cell": {"a": 7.162, "b": 4.406, "c": 7.324, "beta": 105.28}, "sites": [["Ba", "4e", 0, 0.1989, 0.25], ["N", "8f", 0.2033, 0.3552, 0.9546]], "relaxed_in": "r²SCAN", "starting_structure": "a measured one from the Crystallography Open Database"}, "ground_state": {"method": "r²SCAN", "program": "dft", "energy_above_hull_meV_per_atom": 0, "magnetic_order": "antiferromagnetic"}, "notes_on_the_results": {"notes": ["The cheapest pair that stays exchanged is Ba–N (3.89 Å), whose exchange takes 6.88 eV.", "The mean distance to the atoms that were nearest to each site goes from 2.79 to 2.57 Å with N on Ba's site (4 N, which end at 1.12 to 3.18 Å) and from 1.23 to 2.78 Å with Ba on N's site (1 N). Those atoms are each site's nearest before the swap, and needn't be so afterwards. The distances that shorten by 0.4 Å or more, to under 3.6 Å, are 1 N–N from 2.66 to 1.12 Å, 1 Ba–N from 3.41 to 2.56 Å, 1 N–N from 3.57 to 2.99 Å, 1 N–N from 3.59 to 3.14 Å, 1 N–N from 3.90 to 3.26 Å, 1 N–N from 4.41 to 3.31 Å and 2 more, which may include new bonds. In all, 1 Ba and 2 N move by 0.6 to 1.6 Å.", "It has a net moment of 0.93 μB.", "The swap is set against the supercell relaxed without it, which lies 0.10 eV under the undistorted crystal. A learned potential (PET-OMat) finds that Ba–N (3.89 Å) goes back, so DFT started that pair from the undistorted crystal. Ba–N (3.03 Å), Ba–N (2.91 Å), Ba–N (3.01 Å), Ba–N (3.02 Å), Ba–N (2.66 Å), another Ba–N (2.66 Å), another Ba–N (3.01 Å), Ba–N (2.99 Å), Ba–N (2.98 Å), Ba–N (2.92 Å) and another Ba–N (3.89 Å) don't count, since on relaxing one of the two atoms goes back to its own site. But the exchange of Ba–N (3.03 Å) then leaves another defect, with an atom of N 1.5 Å from the nearest N site. That takes only about 3.0 eV, on the relaxation's k-points and with no further check, so the crystal may disorder more easily than its swap suggests. The relaxation kept any symmetry that the pair has, which may be all that stops its atoms from going back.", "The remaining notes are on the crystal's structure and ground state.", "An estimate puts this formula's other structure higher. It rests on a stored DFT result in the DFT code's r²SCAN.", "Only some starts reach its moments, and DFT often gives such a metal moments that the real one lacks, so this one's may not be real.", "In its magnetic order, a distortion strains the crystal by up to 0.3%, which is averaged out in the structure that is given."]}, "run_times": {"this_property": ["The learned potential PET-OMat, relaxations of a supercell with an antisite pair, 2 runs (60 atoms): 65 s (2 defect positions) and 75 s (10 defect positions) on 16 vCPUs (Intel Xeon).", "r²SCAN relaxation in a fixed cell, 13 runs (60 atoms, 18 k-points, spin-polarised): from 3.1 min (9 steps) to 14 min (31 steps) on 16 vCPUs (AMD EPYC), summing to 1.7 h.", "r²SCAN single point, 4 runs (spin-polarised): from 10 s (12 atoms, 90 k-points) to 11 min (60 atoms, 144 k-points) on 16 vCPUs (AMD EPYC), summing to 20 min.", "Together these used 33 vCPU-hours.", "Its runs, timed or not, include those on the perfect crystal."]}}